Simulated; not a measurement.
{"material": "Cmcm TiSi₂(010) on Pm-3m YPd₃(100)", "family": "joints between two conductors", "design": {"substrate": "YPd3", "film": "TiSi2 Cmcm", "fit": 1}, "method": "One abrupt interface between two stoichiometric slabs in vacuum, at 0 K, with the film strained to the substrate. Indices are on the axes of each space group's standard setting. Each crystal was relaxed beforehand in r²SCAN+rVV10 in VASP. The learned potential PET-MAD ranked its faces and endings, and with D3 chose the arrangement, and but for magnetic metals and some other magnets set the film's thinning and inner displacements and each slab's far face, which DFT holds as they are. r²SCAN+rVV10 in our DFT code (PAW, 480 eV, dipole correction) relaxed up to 6 Å on each side of the interface, and the same atoms of each slab alone, for up to three pairs of endings. The values are those of the pair with the highest work of separation less the cost of its two cuts, which is the potential's less what the bare slabs gain in DFT.", "check_against_measurements": {"summary": "The works were compared with published values for 30 pairs. The 6 pairs of solid elements, whose values rest on estimated surface energies, were 0.27 J/m² off (root mean square), but the 24 of a metal on a carbide, nitride or boride, mostly measured as liquid drops and then raised by 28% (the median by which the solid metals' calculated surface energies exceed their liquids' measured surface tensions), were 1.3 J/m² too high on average, and their differences hardly beat predicting none (1.15 against 1.26 J/m²). The work functions of 41 faces, nearly all of elements, were 0.31 eV off, and 0.11 eV too low on average. Works between other compounds, and the distance, are unchecked. About a fifth of the library was added after this comparison: most of its magnets, ordered alloys and semimetals, every crystal of over 24 atoms, and those with Pr, Nd or a noble gas.", "properties": {"work of separation": {"bar": "missed, with an error in a change of 1.18 J/m², against a bar of 0.45 and 1.44 for predicting no change", "least_change_taken_as_resolved": "1.45 J/m²"}, "contact potential": {"bar": "missed, with an error in a change of 0.41 eV, against a bar of 0.30 and 0.82 for predicting no change", "least_change_taken_as_resolved": "0.45 eV"}}}, "warnings": ["Nothing tests how far the two crystals would react in time, or whether this interface could be grown. Other faces, endings or oxygen contents can give very different values."], "substrate": {"formula": "YPd3", "space_group": "Pm-3m", "lattice_lengths_A": [4.083, 4.083, 4.083], "face": "(100)", "cells_in_the_ending": 1, "outer_planes_before_relaxing": "Pd₂, YPd at 2.0 Å", "on_the_relaxed_bare_face": "each element's outermost atom lies at a depth of 0.0 Å for Pd and 1.9 Å for Y", "bare_work_function_eV": 4.83}, "film": {"formula": "TiSi2", "space_group": "Cmcm", "lattice_lengths_A": [3.522, 13.501, 3.563], "face": "(010)", "cells_in_the_ending": 1, "outer_planes_before_relaxing": "Si₂, Ti at 2.0 Å, Si at 2.6 Å", "on_the_relaxed_bare_face": "each element's outermost atom lies at a depth of 0.0 Å for Si and 2.1 Å for Ti", "note": "The lattice lengths are the unstrained crystal's, and the bare levels the strained film's.", "bare_work_function_eV": 5.26}, "fit": "5 cells of TiSi₂(010) on 4 of YPd₃(100), with [10-2] along [010], in 66.7 Å² and 108 atoms; the film is strained by +3.7% and +2.5% in the plane and −1.4% along its normal", "values": {"work_of_separation_J_per_m2": 4.36, "shortest_distance_across_A": 2.36, "contact_potential_eV": 0.43}, "standard_errors": {"work_of_separation_J_per_m2": 0.2, "contact_potential_eV": 0.49, "shortest_distance_across_A": 0.02}, "definitions": {"work_of_separation_J_per_m2": "The energy to part the interface into two relaxed slabs, with the film still strained.", "shortest_distance_across_A": "The shortest distance between an atom of the substrate and one of the film.", "contact_potential_eV": "The film's work function less the substrate's, on the bare faces that join.", "standard_errors": "Rough allowances for tied endings, a field in a slab, charge in r²SCAN's bands or a semimetal's gap on the k-mesh. They aren't statistical, and leave out the method's own error."}, "search": ["the learned potential PET-MAD, with D3's dispersion, relaxed 48 placings of 6 pairs of endings, and has a work of separation of 4.30 J/m² for this one", "YPd₃ ends, before relaxing and in one cell of its face, in Pd₂, YPd at 2.0 Å", "TiSi₂ ends, before relaxing and in one cell of its face, in Si₂, Ti at 2.0 Å, Si at 2.6 Å"], "other_endings": ["in the same DFT with TiSi₂ ending in Si, Ti at 0.6 Å, Si₂ at 2.6 Å, which ranks 0.37 J/m² behind: contact potential −0.55 eV and work of separation 3.97 J/m², with a bare work function of 4.27 eV for TiSi₂ and Si–Pd nearest across (its joined cell's furthest atom, of Pd, moved 0.87 Å)", "in the same DFT with TiSi₂ ending in Ti, Si at 0.6 Å, Si at 2.2 Å, Ti at 2.8 Å, which ranks 0.64 J/m² behind: contact potential −1.15 eV and work of separation 3.70 J/m², with a bare work function of 3.68 eV for TiSi₂ and Ti–Pd nearest across (its joined cell's furthest atom, of Si, moved 1.19 Å)", "another pair of endings ties with the first, in this ranking or in the potential's alone, so its values could have come first"], "bonding": "shortest distance across 2.36 Å (Si–Pd, the film's atom first); contacts within 1.17 times their covalent radii and 0.7 Å of both atoms' shortest: Si–Pd 42.0 per nm² at 2.36–2.82 Å", "structure": {"cell_A": [[8.166, 0.0, 0.0], [0.0, 8.166, 0.0], [0.0, 0.0, 38.4]], "symbols": "Y Pd Pd Pd Y Pd Pd Pd Y Pd Pd Pd Y Pd Pd Pd Y Pd Pd Pd Y Pd Pd Pd Y Pd Pd Pd Y Pd Pd Pd Y Pd Pd Pd Y Pd Pd Pd Y Pd Pd Pd Y Pd Pd Pd Ti Si Si Ti Si Si Ti Si Si Ti Si Si Ti Si Si Ti Si Si Ti Si Si Ti Si Si Ti Si Si Ti Si Si Ti Si Si Ti Si Si Ti Si Si Ti Si Si Ti Si Si Ti Si Si Ti Si Si Ti Si Si Ti Si Si Ti Si Si", "substrate_atoms": 48, "positions_from_the_learned_potential_A": [[0.0, 0.0, 7.57], [2.04, 2.04, 7.81], [8.17, 2.04, 9.66], [2.04, 0.0, 9.66], [8.16, 8.17, 11.73], [2.04, 2.04, 11.72], [0.01, 2.05, 13.75], [2.05, 8.16, 13.75], [0.01, 0.0, 15.79], [2.09, 2.05, 15.68], [0.52, 1.99, 17.92], [2.0, 7.64, 17.91], [0.0, 4.09, 7.57], [2.04, 6.12, 7.81], [8.17, 6.13, 9.66], [2.04, 4.08, 9.66], [8.16, 4.08, 11.73], [2.04, 6.13, 11.72], [8.16, 6.12, 13.75], [2.06, 4.07, 13.76], [8.17, 4.08, 15.8], [2.05, 6.08, 15.68], [7.67, 6.16, 17.9], [1.93, 4.71, 18.16], [4.08, 0.0, 7.57], [6.12, 2.04, 7.81], [4.08, 2.04, 9.66], [6.12, 0.0, 9.66], [4.08, 8.17, 11.73], [6.12, 2.04, 11.72], [4.09, 2.06, 13.76], [6.12, 0.01, 13.75], [4.08, 8.16, 15.8], [6.12, 2.08, 15.68], [3.43, 1.9, 18.17], [6.19, 0.5, 17.9], [4.08, 4.09, 7.57], [6.12, 6.12, 7.81], [4.08, 6.13, 9.66], [6.12, 4.08, 9.66], [4.08, 4.08, 11.73], [6.12, 6.13, 11.72], [4.07, 6.11, 13.76], [6.11, 4.09, 13.76], [4.09, 4.08, 15.93], [6.08, 6.12, 15.68], [4.75, 6.24, 18.17], [6.25, 3.42, 18.16], [3.28, 1.62, 30.83], [0.83, 2.44, 30.68], [2.46, 3.25, 28.97], [1.64, 0.8, 28.37], [3.27, 1.62, 26.43], [0.82, 2.44, 26.41], [2.46, 3.25, 24.45], [1.64, 0.8, 23.9], [1.64, 4.89, 22.34], [0.8, 2.43, 21.72], [2.49, 3.27, 19.95], [1.68, 0.88, 19.81], [0.01, 8.15, 30.83], [5.73, 0.8, 30.68], [7.36, 1.62, 28.97], [6.54, 7.33, 28.37], [0.0, 8.15, 26.43], [5.72, 0.8, 26.41], [7.36, 1.62, 24.45], [6.54, 7.33, 23.9], [6.54, 3.25, 22.35], [5.72, 0.78, 21.71], [7.28, 1.65, 19.82], [6.5, 7.26, 19.8], [4.91, 6.52, 30.83], [2.46, 7.34, 30.68], [4.09, 8.15, 28.97], [3.27, 5.7, 28.37], [4.9, 6.52, 26.43], [2.45, 7.34, 26.41], [4.09, 8.15, 24.45], [3.26, 5.71, 23.92], [3.27, 1.62, 22.35], [2.46, 7.35, 21.72], [4.09, 8.15, 19.65], [3.29, 5.67, 19.93], [1.64, 4.89, 30.83], [7.36, 5.7, 30.68], [0.82, 6.52, 28.97], [0.0, 4.07, 28.37], [1.64, 4.89, 26.43], [7.35, 5.7, 26.41], [0.82, 6.52, 24.45], [0.01, 4.07, 23.88], [0.01, 8.15, 22.35], [7.38, 5.7, 21.71], [0.9, 6.48, 19.82], [0.0, 4.07, 19.63], [6.54, 3.25, 30.83], [4.09, 4.07, 30.68], [5.72, 4.89, 28.97], [4.9, 2.43, 28.37], [6.53, 3.25, 26.43], [4.09, 4.07, 26.41], [5.72, 4.89, 24.45], [4.91, 2.42, 23.92], [4.9, 6.52, 22.35], [4.09, 4.07, 21.85], [5.69, 4.87, 19.95], [4.89, 2.46, 19.94]], "relaxed_positions_A": [[0.0, 0.0, 7.57], [2.04, 2.04, 7.81], [8.17, 2.04, 9.66], [2.04, 0.0, 9.66], [8.16, 8.17, 11.73], [2.04, 2.04, 11.72], [-0.0, 2.04, 13.75], [2.04, 8.16, 13.75], [0.0, -0.0, 15.77], [2.09, 2.05, 15.68], [0.5, 1.97, 17.87], [1.99, 7.66, 17.88], [0.0, 4.09, 7.57], [2.04, 6.12, 7.81], [8.17, 6.13, 9.66], [2.04, 4.08, 9.66], [8.16, 4.08, 11.73], [2.04, 6.13, 11.72], [8.16, 6.12, 13.75], [2.06, 4.07, 13.76], [8.16, 4.08, 15.78], [2.04, 6.08, 15.69], [7.68, 6.19, 17.87], [1.9, 4.72, 18.18], [4.08, 0.0, 7.57], [6.12, 2.04, 7.81], [4.08, 2.04, 9.66], [6.12, 0.0, 9.66], [4.08, 8.17, 11.73], [6.12, 2.04, 11.72], [4.09, 2.06, 13.76], [6.12, 0.0, 13.75], [4.08, 8.16, 15.78], [6.12, 2.08, 15.69], [3.43, 1.89, 18.18], [6.19, 0.49, 17.87], [4.08, 4.09, 7.57], [6.12, 6.12, 7.81], [4.08, 6.13, 9.66], [6.12, 4.08, 9.66], [4.08, 4.08, 11.73], [6.12, 6.13, 11.72], [4.07, 6.11, 13.76], [6.11, 4.09, 13.76], [4.08, 4.08, 15.93], [6.08, 6.12, 15.68], [4.75, 6.26, 18.18], [6.27, 3.42, 18.18], [3.27, 1.62, 30.84], [0.82, 2.44, 30.69], [2.45, 3.26, 28.98], [1.64, 0.81, 28.38], [3.27, 1.62, 26.44], [0.82, 2.44, 26.42], [2.45, 3.26, 24.46], [1.63, 0.81, 23.92], [1.64, 4.88, 22.35], [0.81, 2.42, 21.74], [2.49, 3.28, 19.96], [1.68, 0.88, 19.79], [0.01, 8.16, 30.84], [5.72, 0.81, 30.69], [7.35, 1.62, 28.98], [6.53, 7.34, 28.38], [-0.0, 8.16, 26.44], [5.72, 0.81, 26.42], [7.35, 1.62, 24.46], [6.54, 7.34, 23.92], [6.54, 3.26, 22.35], [5.73, 0.79, 21.74], [7.28, 1.67, 19.79], [6.49, 7.26, 19.79], [4.91, 6.52, 30.84], [2.46, 7.34, 30.69], [4.09, 8.16, 28.98], [3.27, 5.7, 28.38], [4.9, 6.52, 26.44], [2.45, 7.34, 26.42], [4.09, 8.16, 24.46], [3.26, 5.71, 23.94], [3.28, 1.62, 22.36], [2.44, 7.35, 21.74], [4.09, 8.16, 19.66], [3.29, 5.67, 19.95], [1.64, 4.89, 30.84], [7.36, 5.71, 30.69], [0.82, 6.52, 28.98], [0.0, 4.07, 28.38], [1.63, 4.89, 26.44], [7.35, 5.71, 26.42], [0.82, 6.52, 24.46], [0.0, 4.07, 23.93], [0.0, 8.15, 22.33], [7.37, 5.72, 21.74], [0.89, 6.47, 19.79], [0.0, 4.07, 19.67], [6.54, 3.26, 30.84], [4.09, 4.07, 30.69], [5.72, 4.89, 28.98], [4.9, 2.44, 28.38], [6.53, 3.26, 26.44], [4.08, 4.07, 26.42], [5.72, 4.89, 24.46], [4.91, 2.43, 23.94], [4.89, 6.52, 22.36], [4.09, 4.07, 21.88], [5.68, 4.87, 19.96], [4.88, 2.47, 19.95]], "largest_force_eV_per_A": 0.018}, "run_times": ["structure search with the learned potential PET-MAD and D3 (108 atoms): 235 s on 16 vCPUs (AMD EPYC).", "r²SCAN+rVV10 relaxation of a slab in our DFT code, 7 runs (48 to 108 atoms): 41 to 424 s each on 16 vCPUs (AMD EPYC, Intel Xeon).", "r²SCAN+rVV10 single point of a slab in our DFT code, 7 runs (48 to 108 atoms): 27 to 278 s each on 16 vCPUs (AMD EPYC, Intel Xeon)."]}